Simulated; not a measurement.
{"formula": "Cu3Ag", "space_group": "P4/nmm", "property": "electric field gradients and quadrupole couplings", "method": {"name": "r²SCAN", "program": "dft", "known_error": "In our tests on 74 crystals, 83 quadrupole couplings of various elements lay typically 10% from the measured ones, and within 25% four times in five, though small ones can be far off."}, "caution": "Some of these results are doubtful; see the notes after them.", "structure": {"origin_choice": 2, "cell": {"a": 2.772, "c": 13.468}, "sites": [["Cu", "2c", 0.25, 0.25, 0.056], ["Cu", "2c", 0.25, 0.25, 0.2796], ["Cu", "2c", 0.25, 0.25, 0.8324], ["Ag", "2c", 0.25, 0.25, 0.5814]], "relaxed_in": "r²SCAN", "starting_structure": "a calculated one from the Open Quantum Materials Database"}, "values": {"sites": null}, "ground_state": {"method": "r²SCAN", "program": "dft", "energy_above_hull_meV_per_atom": 57, "magnetic_order": "none"}, "notes_on_the_results": {"notes": ["The gradients are for atoms at rest. Vzz is the tensor's principal value of largest size, in 10²¹ V/m², and η its asymmetry. C_Q is the size of eQVzz/h, for ⁶³Cu, which has spin 3/2 and Q = −220 mb (Stone, IAEA, INDC(NDS)-0833, 2021). A site's number counts its element's sites in the structure's order. None is given as a value, since a gradient at Cu didn't settle.", "At Cu1, Vzz = −0.046 along c and η = 0.63, so ⁶³Cu has C_Q = 0.242 MHz and its NQR line at 0.129 MHz. A coarser mesh of k-points changes it by 87%.", "At Cu2, Vzz = −0.195 along c and η = 0.27, so ⁶³Cu has C_Q = 1.04 MHz and its NQR line at 0.526 MHz. A coarser mesh of k-points changes it by 15%.", "The gradient at Cu3 didn't settle, since its Vzz of about +0.26 changes by 0.07 on a coarser mesh of k-points.", "By Löwdin's projections, Cu1's d orbitals hold 9.81 electrons, and dxy + dx²−y² − (dxz + dyz)/2 − dz² is 0.00, with z along the axis of Vzz; Cu2's d orbitals hold 9.82 electrons, and dxy + dx²−y² − (dxz + dyz)/2 − dz² is 0.00, with z along the axis of Vzz. These counts move charge from anions to cations, so they compare only between sites with like neighbours, and to about 0.03 electron. A positive imbalance makes Vzz more positive, but uneven p orbitals, which aren't counted, often outweigh it.", "Vzz at other sites: Ag +0.22. Vzz at Ag is unsure, since it changes much with the k-points.", "At another element's site that isn't called unsure, a coarser mesh of k-points may change the gradient by up to a quarter, or by 0.04 × 10²¹ V/m² where it is small.", "The remaining notes are on the crystal's structure and ground state.", "The crystal's relaxation began in space group Pmmn with 8 atoms in the primitive cell, and ended within 0.03 Å of the higher symmetry of space group P4/nmm.", "Learned potentials relaxed some other structures of this formula and put them higher, and DFT didn't calculate them, so one may still be lower."]}, "run_times": {"this_property": ["r²SCAN single point with electric field gradients, 2 runs (8 atoms): 15 s (1,734 k-points) and 32 s (3,600 k-points) on 16 vCPUs (AMD EPYC).", "r²SCAN single point (8 atoms, 900 k-points): 49 s on 4 vCPUs (Intel Xeon).", "Together these used 16 vCPU-minutes."]}}